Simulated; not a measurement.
{"material": "5 layers of BN, stacked as Ab Bc Ca Bc Ab", "series": ["5 layers of BN: the stacking changes"], "method": "Plane-wave PAW DFT in VASP, with static nuclei and a dipole correction, for a free-standing stack. It's relaxed in r²SCAN+rVV10 at 550 eV and 15×15 k-points, and again in each of rev-vdW-DF2, optB86b-vdW and LDA, on that method's own lattice. The lattice is the lone layer's. HSE06-D3(BJ) gives single points on the r²SCAN+rVV10 structures, at 450 eV and 12×12 k-points. Levels are generalised Kohn–Sham ones, on the mesh and the lines of symmetry, or for HSE06 on its mesh and at the main method's edges and valleys. Spin–orbit coupling is left out unless it's named, and starts with spin were tried in r²SCAN+rVV10. Each layer's type of structure is assumed, and it may never have been made in that form. The stacking is chosen, and keeps its threefold symmetry. It needn't be the lowest. The FFT grids are set by hand, so that compared runs share them, and VASP warns wherever one is under its accurate size.", "definitions": "A stacking's letters are its planes' sites from the bottom, with capitals for the anions and a space between layers. Two layers are parallel if the sites run the same way from the first plane of each to its second. The binding energy is against the layers alone on the same lattice, per area of one interface, and a spacing is between the facing planes of atoms. The potential's step is the electrostatic potential in the vacuum above less that below, and so is positive where the dipole points up. An electron's vacuum level is that much higher below than above. The polarisation is the dipole per area, which is ε₀ times the step. The moved electrons are those that cross the middle of a gap as the layers are put together.", "known_errors": ["Against measurements, r²SCAN+rVV10's mean absolute error, as a share of their mean, is 16% for the steps of BN's and four dichalcogenides' parallel stacks of 2 to 6 layers (chiefly Wang et al., arXiv:2108.07659, and Cao et al., arXiv:2407.20303; 14 values, mostly too low; 18% in changes between like cases, with 13 of 16 the right way; mark met); 0.3% for hexagonal layers' lattice constants, against their bulk crystals' (11 values, mostly too high; 2.2% in changes between like cases, with 53 of 53 the right way; mark met); 1.6% for the distances between layers' middles, against their bulk crystals' (13 values, mostly too high; 3.4% in changes between like cases, with 67 of 67 the right way; mark met). The marks are our own, and were set beforehand.", "r²SCAN+rVV10's steps are 10% off measured ones in bilayers and 20% in thicker stacks, for BN and dichalcogenides. It puts MoS₂'s above those of WS₂, MoSe₂ and WSe₂, where the one study of all four puts it lowest.", "The LDA has no long-range dispersion. Its binding energies in an early sample of bilayers differ from r²SCAN+rVV10's by 34% (144 cases, mostly below, and 50% at worst).", "Band edges and gaps weren't checked against measurements. These methods' gaps, HSE06's included, are usually under a free layer's quasiparticle gap."], "layers": [{"layer": "BN", "structure": "a flat honeycomb", "r²SCAN+rVV10": {"own_lattice_constant_A": 2.498, "strain_percent": 0.0, "size_of_its_own_step_V": 0.0}}], "each_layer_against_the_one_below": ["parallel", "parallel", "parallel", "parallel"], "lattice_constant_A": {"r²SCAN+rVV10": 2.498, "rev-vdW-DF2": 2.509, "optB86b-vdW": 2.51, "LDA": 2.489}, "binding_energy_meV_per_A2": {"r²SCAN+rVV10": 21.52, "LDA": 10.28}, "spacings_from_the_bottom_A": {"r²SCAN+rVV10": [3.277, 3.264, 3.264, 3.277], "rev-vdW-DF2": [3.272, 3.261, 3.261, 3.272], "optB86b-vdW": [3.258, 3.25, 3.25, 3.258], "LDA": [3.228, 3.232, 3.232, 3.228]}, "potential's_step_mV": {"r²SCAN+rVV10": 0.0, "rev-vdW-DF2": 0.0, "optB86b-vdW": 0.0, "LDA": 0.0, "HSE06-D3(BJ)": 0.0}, "methods_agree_on_its_sign": "too small to tell", "polarisation_pC_per_m": {"r²SCAN+rVV10": 0.0, "rev-vdW-DF2": 0.0, "optB86b-vdW": 0.0, "LDA": 0.0, "HSE06-D3(BJ)": 0.0}, "rise_of_the_mean_potential_at_the_atoms_from_each_layer_to_the_next_mV": {"r²SCAN+rVV10": [143.3, 121.9, -121.9, -143.3], "rev-vdW-DF2": [163.0, 137.1, -137.1, -163.0], "rev-vdW-DF2 with spin–orbit coupling": [163.0, 137.1, -137.1, -163.0], "optB86b-vdW": [163.2, 140.9, -140.9, -163.2], "LDA": [163.4, 141.9, -141.9, -163.4], "HSE06": [133.7, 114.8, -114.8, -133.7]}, "electrons_moved_up_across_each_gap_1e12_per_cm2": {"r²SCAN+rVV10": [-3.27, -3.24, 3.24, 3.27]}, "gap_eV": {"r²SCAN+rVV10": 4.74, "rev-vdW-DF2": 4.109, "rev-vdW-DF2 with spin–orbit coupling": 4.108, "optB86b-vdW": 4.119, "LDA": 3.986, "HSE06": 5.488}, "valence_and_conduction_edges_against_the_vacuum_above_eV": {"r²SCAN+rVV10": [-6.094, -1.353], "rev-vdW-DF2": [-6.038, -1.93], "rev-vdW-DF2 with spin–orbit coupling": [-6.038, -1.93], "optB86b-vdW": [-6.008, -1.889], "LDA": [-6.137, -2.151], "HSE06": [-6.623, -1.136]}, "their_places": {"r²SCAN+rVV10": ["K, with 50%, 0%, 0%, 0% and 50% on the layers from the bottom", "M, with 6%, 19%, 51%, 19% and 6% on the layers from the bottom"], "rev-vdW-DF2 with spin–orbit coupling": ["K, with 50%, 0%, 0%, 0% and 50% on the layers from the bottom", "M, with 5%, 18%, 53%, 18% and 5% on the layers from the bottom"], "HSE06": ["K, with 50%, 0%, 0%, 0% and 50% on the layers from the bottom", "M, with 6%, 19%, 49%, 19% and 6% on the layers from the bottom"]}, "r²SCAN+rVV10_structure": {"cell_A": [[2.1632, -1.2489, 0.0], [2.1632, 1.2489, 0.0], [0.0, 0.0, 27.0]], "fractional_positions": {"N": "0.0000 0.0000 0.2577; 0.3333 0.3333 0.3791; 0.6667 0.6667 0.5000; 0.3333 0.3333 0.6209; 0.0000 0.0000 0.7423", "B": "0.3333 0.3333 0.2578; 0.6667 0.6667 0.3791; 0.0000 0.0000 0.5000; 0.6667 0.6667 0.6209; 0.3333 0.3333 0.7422"}}, "run_times": ["r²SCAN+rVV10 relaxation in VASP, 3 runs (2 atoms): 38 to 86 s each on 8 vCPUs (AMD EPYC).", "r²SCAN+rVV10 relaxation in VASP (10 atoms): 339 s on 16 vCPUs (Intel Xeon).", "r²SCAN+rVV10 single point and bands in VASP (10 atoms): 178 s on 32 vCPUs (AMD EPYC).", "rev-vdW-DF2 relaxation in VASP, 3 runs (2 to 10 atoms): 40 to 268 s each on 8 vCPUs (AMD EPYC).", "rev-vdW-DF2 single point and bands in VASP (10 atoms): 106 s on 16 vCPUs (AMD EPYC).", "rev-vdW-DF2 single point and bands with spin–orbit coupling in VASP (10 atoms): 426 s on 32 vCPUs (AMD EPYC).", "optB86b-vdW relaxation in VASP, 3 runs (2 to 10 atoms): 53 to 365 s each on 8 vCPUs (AMD EPYC).", "optB86b-vdW single point and bands in VASP (10 atoms): 92 s on 16 vCPUs (AMD EPYC).", "LDA relaxation in VASP, 3 runs (2 to 10 atoms): 17 to 193 s each on 8 vCPUs (AMD EPYC).", "LDA single point and bands in VASP (10 atoms): 87 s on 16 vCPUs (AMD EPYC).", "r²SCAN+rVV10 single points with spin in VASP (10 atoms): 563 s on 16 vCPUs (AMD EPYC).", "r²SCAN+rVV10 single points of the layers, together and alone, in VASP (10 atoms): 372 s on 16 vCPUs (AMD EPYC).", "HSE06-D3(BJ) single point in VASP (10 atoms): 475 s on 32 vCPUs (Intel Xeon)."]}